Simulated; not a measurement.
{"formula": "Ag3Sn", "space_group": "Pmmn", "property": "dilute substitutional solute", "of": {"solute": "Co"}, "method": {"name": "r²SCAN supercell, relaxed in a fixed cell and corrected for its strain", "program": "dft", "known_error": "In pure non-magnetic metals, plain r²SCAN missed 22 measured heats of solution by 0.13 eV on average and up to 0.5, 32 changes of volume by 0.6 Å³ and up to 3.8, with transition metals' the worst, and 18 bindings with a vacancy by 0.07 eV and up to 0.2, and all three heats at saturation were 0.3 to 0.7 eV too high; no compound was checked."}, "notes": ["One atom of Co took the place of one of Ag or Sn in a supercell of 48 atoms that repeats every 9.3 Å, and the atoms were relaxed in the fixed cell. Each of three unlike sites was calculated.", "No site between the atoms was calculated. Each relaxation kept its starting symmetry, so a lower form with less would have been missed. Zero-point motion and the entropy of vibrations are left out.", "An element's sites are numbered in the order in which the structure lists them.", "The values leave out spin–orbit coupling.", "The remaining notes are on the crystal's structure and ground state.", "r²SCAN puts grey tin, the reference for Sn, about 0.1 eV per atom too far below white tin, the metal (against the real difference in Mehl et al., arXiv:2010.07168). So a metal's formation energy can be about 0.1 eV too high for each Sn atom, as our fit to measured intermetallics also finds, with a wide scatter. That changes its energy above the hull only where elemental Sn is a competing phase."], "values": {"replaces": "Ag", "site": ["Ag", "4e", 0.25, 0.0004, 0.6623], "heat_of_solution_from_its_element_eV": 0.95, "chemical_potential_of_the_replaced_atom_for_that_heat_from_its_element_eV": 0.0, "heat_of_solution_at_saturation_eV": 0.95, "change_of_volume_Å3_per_solute_atom": -5.7, "solute_moment_μB": 1.9}, "structure": {"origin_choice": 2, "cell": {"a": 4.801, "b": 6.005, "c": 5.219}, "sites": [["Ag", "2a", 0.25, 0.25, 0.1731], ["Ag", "4e", 0.25, 0.0004, 0.6623], ["Sn", "2b", 0.25, 0.75, 0.1679]], "relaxed_in": "r²SCAN", "starting_structure": "a measured one from the Crystallography Open Database"}, "ground_state": {"method": "r²SCAN", "program": "dft", "energy_above_hull_meV_per_atom": 19, "magnetic_order": "none"}, "notes_on_the_results": {"notes": ["Its heat of solution on Ag2 is 0.95 eV, counted from ferromagnetic fcc Co (space group Fm-3m, lower in r²SCAN than its usual form). That is for the growth of the host that favours the solute most, with a chemical potential, counted from the element at 0 K, of 0.00 eV for Ag, in equilibrium with elemental Sn. It would be 0.98 eV on Ag1 and 1.31 eV on Sn, in the growth that favours each. None of the compounds of Co that were calculated would form first in that growth, so the heat at saturation is the same. The higher that is, the less dissolves. r²SCAN puts the magnetic metal Co too low in energy beside many of its compounds, so a heat that is counted from it may be some tenths of an eV too high, above all where the solute loses its moment.", "Relaxing moves the nearest atoms: 8 Ag by between 0.09 Å inwards and 0.04 Å outwards; 4 Sn by 0.07 to 0.18 Å inwards. By the cell's stress and the host's bulk modulus, each atom of Co would shrink the crystal by 5.7 Å³, or 30% of a mean atom's volume. The Co has a moment of 1.87 μB. A real solute's may fluctuate or be screened, which this calculation can't show, and its size and heat depend on it."]}, "run_times": {"this_property": ["Choice of a supercell: 3 s on 16 vCPUs (Intel Xeon).", "r²SCAN single point, 8 runs: from 12 s (8 atoms, 1,134 k-points) to 13 min (48 atoms, 189 k-points, spin-polarised) on 16 vCPUs (AMD EPYC), summing to 31 min.", "r²SCAN single point (48 atoms, 189 k-points, spin-polarised): 11 min on 32 vCPUs (AMD EPYC).", "r²SCAN relaxation in a fixed cell, 9 runs (48 atoms, 18 k-points): from 37 s (4 steps) to 3.6 min (spin-polarised, 5 steps) on 16 vCPUs (AMD EPYC), summing to 15 min.", "Together these used 18 vCPU-hours.", "Its runs, timed or not, include those on the perfect crystal, but not any shared ones behind its elements' energies and its competing phases."]}}